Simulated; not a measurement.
{"formula": "BaAsO2Cl", "space_group": "Cmcm", "property": "effective masses", "method": {"name": "r²SCAN without spin–orbit coupling or phonons, as the bare bands' conductivity masses, averaged over each edge's carriers at 300 K", "program": "The DFT code and BoltzTraP2 26.3.1", "known_error": "We have no test on bands as narrow as its holes', whose masses depend strongly on the functional, and whose real carriers often hop as small polarons, while in our tests the electrons' masses of 12 semiconductors were 8% off HSE06's."}, "notes": ["A carrier's mass is the harmonic mean over directions.", "The distance to the next band is the least at one k-point, among the states within 0.1 eV of the edge.", "Values are capped at 50 mₑ. A heavier mass is only rough, and the interpolation's noise can make it far too light.", "Coordinates of k are in the reciprocal axes of the conventional cell.", "The remaining notes are on the crystal's structure and ground state.", "The gap in r²SCAN is typically 20 to 30% too narrow, by our tests."], "values": {"electron_mass_mₑ": 1.0, "electron_masses_by_direction_mₑ": {"along c": 0.46, "along a": 1.5, "along b": 7.2}, "electron_density_of_states_mass_mₑ": 3.1, "effective_density_of_conduction_states_at_300_K_per_cm3": 1.3e+20, "conduction_bottom_at": "near k = (0.4, 0, 0)", "distance_to_the_next_conduction_band_eV": 0.27, "hole_mass_mₑ": 3.8, "hole_masses_by_direction_mₑ": {"along c": 2.4, "along a": 2.9, "along b": "over 50"}, "hole_density_of_states_mass_mₑ": 6.4, "effective_density_of_valence_states_at_300_K_per_cm3": 4e+20, "valence_top_at": "near k = (0.45, 0, 0)", "distance_to_the_next_valence_band_eV": 1.16}, "structure": {"cell": {"a": 5.749, "b": 13.293, "c": 5.241}, "sites": [["Ba", "4c", 0, 0.1303, 0.25], ["As", "4c", 0, 0.4434, 0.25], ["O", "8e", 0.2914, 0, 0], ["Cl", "4c", 0, 0.7453, 0.25]], "relaxed_in": "r²SCAN", "starting_structure": "a calculated one from the Open Quantum Materials Database"}, "ground_state": {"method": "r²SCAN", "program": "dft", "energy_above_hull_meV_per_atom": 79, "magnetic_order": "none"}, "notes_on_the_results": {"notes": ["The conduction band comes within 0.02 eV of its bottom at the zone-boundary point k = (0.5, 0.5, 0) too.", "The valence band comes within 0.02 eV of its top at the zone-boundary point k = (0.5, 0.5, 0) too.", "Holes, whose edge lies at a point near k = (0.45, 0, 0): 2.43 mₑ along c, 2.85 along a and 51 along b, with a harmonic mean of 3.83. Their band comes within 0.02 eV of that edge at the zone-boundary point k = (0.5, 0.5, 0), where the gap counts as direct. Their density-of-states mass, with all bands and valleys, is 6.37 mₑ. At the edge's own wavevector, the next band lies 1.22 eV lower. Among the states within 0.1 eV of the edge, that vertical distance falls to about 1.16 eV."]}, "run_times": {"this_property": ["r²SCAN single point with band energies, 2 runs (10 atoms, 48 k-points): 4 s (bands at 1 k-point) and 9 s (bands at 58 k-points) on 4 vCPUs (Intel Xeon).", "r²SCAN single point with band energies, 4 runs (10 atoms, 48 k-points): from 9 s (bands at 257 k-points) to 17 s (bands at 320 k-points) on 16 vCPUs (Intel Xeon), summing to 53 s.", "BoltzTraP2, band interpolation and Boltzmann transport (10 atoms, 3 bands, 503 irreducible k-points): 4 s on 4 vCPUs (Intel Xeon).", "Together these used 15 vCPU-minutes."]}}